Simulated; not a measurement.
{"formula": "CaMn2O4", "space_group": "Pbcm", "property": "sound speeds, the Debye temperature, and rough estimates of the thermal conductivity", "method": {"name": "Christoffel's equation for sound, starting from the crystal as relaxed in LAK", "program": "VASP 6.6.1", "run_in": "LAK", "by_quantity": ["Debye temperature, longitudinal speed of sound, transverse speed of sound: LAK, from the elastic constants"], "in_general": "The elastic constants, from strained cells in the ground state's own method, give the speeds and the Debye temperature. Cahill's model gives the conductivity of a glass, and Slack's formula a rough one for the crystal, with no scattering calculated and the anharmonicity guessed from Poisson's ratio. In our test on 51 measured crystals, with r²SCAN's elastic constants, Slack's was typically off by a factor of 2.6, either way. The ground state's own program gives the stresses. Our own scripts fit the elastic constants to them, and apply the published formulas."}, "values": {"longitudinal_sound_speed_of_a_polycrystal_in_km/s": 6.99, "shear_sound_speed_of_a_polycrystal_in_km/s": 4.1, "Debye_mean_of_the_sound_speeds_in_km/s": 4.51, "highest_sound_speed_in_any_direction_in_km/s": 8.29, "lowest_sound_speed_in_any_direction_in_km/s": 3.58, "acoustic_impedance_of_a_polycrystal_in_MRayl": 31.6, "Debye_temperature_from_the_elastic_constants_in_K": 599, "least_lattice_thermal_conductivity_at_300_K_by_Cahill's_model_in_W/(m_K)": 1.34, "lattice_thermal_conductivity_at_300_K_by_Slack's_formula_in_W/(m_K)": 8.3}, "structure": {"cell": {"a": 3.191, "b": 10.135, "c": 9.725}, "sites": [["Ca", "4d", 0.1736, 0.149, 0.25], ["Mn", "8e", 0.3037, 0.6122, 0.5689], ["O", "4c", 0.076, 0.25, 0], ["O", "4d", 0.3176, 0.8155, 0.25], ["O", "8e", 0.3054, 0.5287, 0.1077]], "relaxed_in": "LAK", "starting_structure": "a measured one from the Crystallography Open Database"}, "notes_on_the_results": {"notes": ["Sound, from the elastic constants by VASP's LAK: in a polycrystal 6.99 km/s lengthwise and 4.10 in shear, from a bulk modulus of 119 GPa, a shear modulus of 76.0 GPa and a density of 4.52 g/cm³. Its acoustic impedance is 31.6 MRayl.", "The three waves' speeds in km/s are 6.41, 3.71 and 3.58 along a; 7.08, 4.60 and 3.71 along b; 8.29, 4.60 and 3.58 along c. Over all directions they range from 3.58 to 8.29.", "Debye temperature: 599 K, from a mean speed of 4.51 km/s, which is over the single crystal's directions and weights the slowest waves most.", "Cahill's model gives 1.34 W/(m K) at 300 K for the conductivity that its lattice would have as a glass, which is roughly the least that it could have.", "Slack's formula gives 8.3 W/(m K) at 300 K, for 28 atoms in the primitive cell and a Grüneisen parameter of 1.44, which is only guessed from Poisson's ratio, 0.24. No scattering of phonons was calculated."]}, "run_times": {"this_calculation": ["The learned potential PET-OMat, finite-difference Hessian to precondition DFT's relaxation, 7 runs (28 atoms): 12 to 14 s each on 4 vCPUs (Intel Xeon), summing to 92 s.", "VASP, LAK relaxation in a fixed cell for the elastic constants, 7 runs (28 atoms, 81 k-points, spin-polarised): from 22 min (3 steps) to 57 min (5 steps) on 32 vCPUs, summing to 4.1 h.", "Together these used 131 vCPU-hours."]}}